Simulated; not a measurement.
{"formula": "Na2Tl2IrO6", "space_group": "C2/m", "property": "relaxed structure and formation energy", "method": {"name": "r²SCAN", "program": "Our DFT code, and our DFT code for spin–orbit coupling, in r²SCAN's locally collinear form", "known_error": "On oxides and halides in our tests, it missed measured formation enthalpies by 0.07 eV per atom and volumes by 1% on average. Its competing phases and elements may have used any of our builds. Put on one zero, their energies agreed within 0.13 meV per atom in nine of ten, but about one magnetic run in fifty ended in another state."}, "notes": ["A learned potential took the relaxation's first steps, and DFT finished it. No distortion of lower symmetry was looked for, except any that an order of spins or orbitals brings, so the crystal may be unstable against one.", "The values with spin–orbit coupling rest on a further run, with no atom moved and the spins started along c. All the others leave it out. In our tests on six compounds, our DFT code and VASP differed by 0.01 eV per atom on average in the coupling's effect on the formation energy.", "The hull is built from a list of measured and predicted phases of these elements, in the same method. Most of those were relaxed by a learned potential and then loosely by DFT, which in a few left the potential's cell as it was.", "In our tests the cohesive energies of 22 transition metals missed by 0.4 eV per atom on average, and a compound carries its elements' errors in proportion.", "Without spin–orbit coupling, which lowers free atoms of Tl, Pb, Bi and Po, the cohesive energy is too high.", "The states at the Fermi level are averaged over about 0.1 eV.", "A label such as O1 counts that element's sites, in the structure's order.", "The formation energy is relative to bcc Na, hcp Tl, fcc Ir and O₂ molecules.", "Our list of phases has no other structure of this formula, so none was compared.", "Without a U, r²SCAN can turn an insulating oxide or halide with moments into a metal.", "The magnetic orders were compared without spin–orbit coupling, which is strong on Ir, and can change which is lowest.", "r²SCAN can give a metal moments that are too large, or that the real one lacks, and can choose the wrong order."], "caution": "Some of these results are doubtful; see the notes after them.", "structure": {"cell": {"a": 5.891, "b": 9.843, "c": 5.689, "beta": 108.83}, "sites": [["Na", "4g", 0, 0.1608, 0], ["Tl", "4h", 0, 0.3373, 0.5], ["Ir", "2c", 0, 0, 0.5], ["O", "4i", 0.2174, 0, 0.2988], ["O", "8j", 0.2029, 0.1468, 0.702]], "relaxed_in": "r²SCAN", "before_relaxation": {"source": "a calculated one from the Alexandria database", "space_group": "C2/m", "cell": {"a": 5.981, "b": 10.026, "c": 5.801, "beta": 107.81}, "sites": [["Na", "4g", 0, 0.1563, 0], ["Tl", "4h", 0, 0.3372, 0.5], ["Ir", "2c", 0, 0, 0.5], ["O", "4i", 0.2182, 0, 0.3002], ["O", "8j", 0.1978, 0.145, 0.6988]]}}, "values": {"formation_energy_eV_per_atom": -1.117, "energy_above_hull_meV_per_atom": 37, "cohesive_energy_eV_per_atom": 3.89, "band_gap_eV": 0.0, "states_at_fermi_level_per_eV_per_atom": 0.25, "unenhanced_sommerfeld_coefficient_mJ_per_K2_per_mol_of_atoms": 0.59, "density_g_per_cm3": 7.9, "volume_Å3_per_atom": 14.19, "magnetic_order": "ferromagnetic", "kind_of_order_is_decided_in_this_method": false, "net_moment_μB_per_formula_unit": 1.0, "formation_energy_with_spin_orbit_eV_per_atom": -1.106, "band_gap_with_spin_orbit_eV": 0.0, "states_at_fermi_level_with_spin_orbit_per_eV_per_atom": 0.27, "dimensions_of_bonding": 3, "is_polar": false, "nearest_neighbours_Å": {"Ir–O": 1.97, "Tl–O": 2.32, "Na–O": 2.37}, "neighbours": {"Na": "6 O (4 at 2.37 and 2 at 2.76 Å) [NaO₆ octahedron, uneven bonds, angles 74 to 101°]", "Tl": "6 O (2 at 2.32, 2 at 2.33 and 2 at 2.39 Å) [TlO₆ octahedron, angles 71 to 104°]", "Ir": "6 O (2 at 1.97 and 4 at 1.99 Å) [IrO₆ octahedron, angles 87 to 93°]", "O1": "1 Ir at 1.97 Å, 2 Tl at 2.33 Å and 2 Na at 2.37 Å", "O2": "1 Ir at 1.99 Å, 2 Tl at 2.32 and 2.39 Å and 2 Na at 2.37 and 2.76 Å"}, "shortest_distances_of_other_pairs_Å": {"Na–Na": 3.17, "Tl–Tl": 3.2, "Na–Ir": 3.26, "Tl–Ir": 3.32, "Na–Tl": 3.33}, "lowest_mixture_of_other_formulas": [{"formula": "NaTlO2", "space_group": "R-3m", "share_of_atoms": 0.455, "formation_energy_eV_per_atom": -1.212, "structure_is_from": "the Materials Project"}, {"formula": "Tl2Ir2O7", "space_group": "Fd-3m", "share_of_atoms": 0.208, "formation_energy_eV_per_atom": -0.925, "structure_is_from": "Alexandria"}, {"formula": "Na3IrO4", "space_group": "C2/m", "share_of_atoms": 0.182, "formation_energy_eV_per_atom": -1.464, "structure_is_from": "our own calculations"}, {"formula": "Tl8Ir8O25", "space_group": "R3m", "share_of_atoms": 0.155, "formation_energy_eV_per_atom": -0.93, "structure_is_by_analogy": true}], "energy_above_that_mixture_meV_per_atom": 37}, "notes_on_the_results": {"notes": ["Another state ties with parallel spins, which are shown by convention.", "Through its 6 O, Na shares edges with 3 Na, 4 Tl and 2 Ir, and corners with 4 Tl and 2 Ir. Through its 6 O, Tl shares edges with 4 Na, 3 Tl and 3 Ir, and corners with 4 Na. Through its 6 O, Ir shares edges with 4 Na and 6 Tl, and corners with 4 Na.", "The magnetic order is undecided, since the lowest states are too close to rank with confidence.", "With spin–orbit coupling, Ir's spin density can point many ways within each atom, and r²SCAN has no unique form for that. The run with it takes the locally collinear form, which follows the spin's direction at each point. The gap and Ir's spin can depend strongly on that choice, and on the code. The projected form, which is our DFT code's default and takes only the spin along one axis, tends to give narrower gaps, and the multicollinear form wider ones. None is known to be the most accurate. We haven't tested this form's energies or densities of states against another code."]}, "run_times": {"relaxation_and_ground_state": ["The learned potential PET-MAD, first guess at the structure, which DFT may not use (11 atoms): 13 s on 4 vCPUs (AMD EPYC).", "Our DFT code, r²SCAN single point, 2 runs (11 atoms): 14 s (4×4×4 k-mesh, spin-polarised) and 14 s (192 k-points, light settings) on 4 vCPUs (Intel Xeon).", "Our DFT code, r²SCAN single point, 13 runs (spin-polarised): from 6 s (11 atoms, 240 k-points, light settings) to 48 s (44 atoms, 60 k-points, light settings) on 16 vCPUs, summing to 4.3 min.", "Our DFT code, r²SCAN relaxation (11 atoms, 294 k-points, spin-polarised, 6 steps): 30 s on 16 vCPUs (Intel Xeon).", "Our DFT code, r²SCAN single point with band energies, 3 runs (11 atoms, 600 k-points, spin-polarised): from 26 s (bands at 15 k-points) to 49 s (bands at 430 k-points) on 16 vCPUs (Intel Xeon), summing to 1.7 min.", "Our DFT code, r²SCAN single point (11 atoms, 5×5×5 k-mesh, with the density of states on a finer mesh, spin-polarised): 84 s on 4 vCPUs (Intel Xeon).", "Our DFT code, r²SCAN+SOC single point (11 atoms, 5×5×5 k-mesh, with the density of states on a finer mesh): 9.6 min on 4 vCPUs (Intel Xeon).", "Together these used 2.5 vCPU-hours."]}}